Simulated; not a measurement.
{"formula": "Al2SeSCl2", "space_group": "Cm", "property": "effective masses", "method": {"name": "r²SCAN+rVV10 without spin–orbit coupling or phonons, as the bare bands' conductivity masses, averaged over each edge's carriers at 300 K", "program": "The DFT code and BoltzTraP2 26.3.1", "known_error": "In our tests against HSE06 with spin–orbit coupling, r²SCAN's mean masses were 8% off for the electrons of 12 semiconductors and 13% off for the holes of nine, which were mostly too light."}, "notes": ["A carrier's mass is the harmonic mean over directions.", "The distance to the next band is the least at one k-point, among the states within 0.1 eV of the edge.", "Coordinates of k are in the reciprocal axes of the conventional cell.", "The remaining notes are on the crystal's structure and ground state.", "The gap in r²SCAN+rVV10 is typically 20 to 30% too narrow, by our tests."], "values": {"electron_mass_mₑ": 0.49, "electron_masses_by_direction_mₑ": {"along b": 0.18, "at 6° from c": 1.8, "at 6° from the normal to the bc plane": 18}, "electron_density_of_states_mass_mₑ": 2.0, "effective_density_of_conduction_states_at_300_K_per_cm3": 7.1e+19, "conduction_bottom_at": "zone-boundary point k = (1, 0, 0)", "distance_to_the_next_conduction_band_eV": 0.64, "hole_mass_mₑ": 1.5, "hole_masses_by_direction_mₑ": {"at 23° from the normal to the bc plane": 0.77, "along b": 1.9, "at 20° from [10−1]": 4.4}, "hole_density_of_states_mass_mₑ": 2.7, "effective_density_of_valence_states_at_300_K_per_cm3": 1.1e+20, "valence_top_at": "near k = (0, 0.13, 0)", "distance_to_the_next_valence_band_eV": 0.13}, "structure": {"cell": {"a": 13.915, "b": 3.715, "c": 6.551, "beta": 118.12}, "sites": [["Al", "2a", 0, 0, 0], ["Al", "2a", 0.3496, 0, 0.0971], ["Se", "2a", 0.5479, 0, 0.2621], ["S", "2a", 0.8125, 0, 0.8636], ["Cl", "2a", 0.0544, 0, 0.7504], ["Cl", "2a", 0.2914, 0, 0.3402]], "relaxed_in": "r²SCAN+rVV10", "starting_structure": "a calculated one from the Open Quantum Materials Database"}, "ground_state": {"method": "r²SCAN+rVV10", "program": "dft", "energy_above_hull_meV_per_atom": 18, "magnetic_order": "none"}, "run_times": {"this_property": ["r²SCAN+rVV10 single point with band energies, 2 runs (6 atoms, 60 k-points): 9 s (bands at 1 k-point) and 15 s (bands at 112 k-points) on 4 vCPUs (Intel Xeon).", "r²SCAN+rVV10 single point with band energies, 4 runs (6 atoms, 60 k-points): from 8 s (bands at 252 k-points) to 17 s (bands at 276 k-points) on 16 vCPUs (Intel Xeon), summing to 49 s.", "BoltzTraP2, band interpolation and Boltzmann transport (6 atoms, 3 bands, 604 irreducible k-points): 9 s on 4 vCPUs (AMD EPYC).", "Together these used 15 vCPU-minutes."]}}